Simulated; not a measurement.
{"series": "Interstitial N at the dislocations of AlN", "what_changes": "the dislocation", "about": "These values are gathered from the members' own records, and the series may have further members that aren't given here. A pair of members is compared in the methods that have both. The methods disagree on it if two put it in opposite orders, each by more than any stated margin, and it's otherwise too close to tell if one is within that margin. Signs are counted likewise. A percentage is null where the mean size is within the margin. Agreement between methods doesn't show that they're right.", "quantities": [{"quantity": "the binding energy at the best place found, with the Fermi level at mid-gap unless a note says otherwise, in eV (positive for attraction)", "methods_and_checks": ["Plane-wave PAW DFT, on periodic arrays of dislocations 1 to 4 nm apart. r²SCAN relaxed the structures, and the other methods are single points. This kind of calculation missed its small check against measurements. In Si, r²SCAN binds neutral O 44% and neutral B 90% more strongly than measured, and neutral Au 53% more weakly, though measurements average over sites. A weaker check of sites, mostly against images of nitride alloys, passed with 9 of 10: in eight cases in GaN, AlN and diamond (four from one experiment) r²SCAN puts the solute on the observed side of the core, as its size alone would, and in GaN it picks the dislocation that gathers more Al, but not the one that gathers more Mg. Binding energies in other hosts, and the charge levels, are unchecked."], "members": [{"member": "perfect basal screw dislocation (shuffle set)", "note": "Its charge is −1 at the core and −1 in the perfect crystal.", "r²SCAN": 3.84, "HSE06": 3.83, "dielectric-dependent r²SCAN hybrid": 3.92}, {"member": "threading edge (a-type) dislocation (4 ring)", "note": "Its charge is −1 at the core and −1 in the perfect crystal. Its record lists doubts.", "r²SCAN": 5.35, "HSE06": 5.33, "dielectric-dependent r²SCAN hybrid": 5.67}, {"member": "threading screw (c-type) dislocation", "note": "Its charge is −1 at the core and −1 in the perfect crystal.", "r²SCAN": 5.01, "HSE06": 5.0, "dielectric-dependent r²SCAN hybrid": 5.05}, {"member": "threading mixed (a+c) dislocation", "note": "Its charge is −1 at the core and −1 in the perfect crystal. Its record lists doubts.", "r²SCAN": 4.76, "HSE06": 4.73, "dielectric-dependent r²SCAN hybrid": 4.93}], "agreement": {"margin": 0.03, "all methods": {"on_each_member's_sign": {"agree": 4, "disagree": 0}, "on_each_pair's_order": {"agree": 6, "disagree": 0}}, "HSE06 against r²SCAN": {"on_each_member's_sign": {"agree": 4, "disagree": 0}, "on_each_pair's_order": {"agree": 6, "disagree": 0}, "mean_difference": -0.0175, "mean_absolute_difference_as_percent_of_the_mean_size": 0.4, "mean_absolute_difference_in_changes_between_members_as_percent_of_their_mean_size": 1.5}, "dielectric-dependent r²SCAN hybrid against r²SCAN": {"on_each_member's_sign": {"agree": 4, "disagree": 0}, "on_each_pair's_order": {"agree": 6, "disagree": 0}, "mean_difference": 0.153, "mean_absolute_difference_as_percent_of_the_mean_size": 3.2, "mean_absolute_difference_in_changes_between_members_as_percent_of_their_mean_size": 19.5}}}]}